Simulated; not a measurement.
{"formula": "Ta8Pt", "space_group": "Fmmm", "property": "plasma frequency and Fermi velocity", "method": {"name": "r²SCAN", "program": "The DFT code and BoltzTraP2 26.3.1", "known_error": "In our tests on 28 metals, its plasma frequencies missed the measured ones by 13% in the median and were mostly too high, most of all in the magnets Fe and FeSn, at 1.7 and 2.6 times the measured."}, "notes": ["BoltzTraP2 interpolated the bands from 1632 irreducible k-points. The sums over the Fermi surface are at 300 K, without spin–orbit coupling. The plasma frequency is Drude's, unscreened. All electrons are taken to have one mean free path λ, which isn't calculated. Correlations that make electrons heavier are left out."], "caution": "The crystal's structure or ground state is in some doubt; see the notes after the results.", "structure": {"cell": {"a": 4.667, "b": 9.901, "c": 13.693}, "sites": [["Ta", "8h", 0, 0.3344, 0], ["Ta", "8i", 0, 0, 0.3339], ["Ta", "16m", 0, 0.1662, 0.1667], ["Pt", "4a", 0, 0, 0]], "relaxed_in": "r²SCAN", "starting_structure": "a calculated one from the Alexandria database"}, "values": {"plasma_frequency_eV": 4.36, "rms_fermi_velocity_1e5_m_per_s": 3.96, "resistivity_times_mean_free_path_1e-16_ohm_m2": 11.3, "lowest_plasma_frequency_eV": 4.13, "highest_plasma_frequency_eV": 4.61, "resistivity_times_mean_free_path_along_best_axis_1e-16_ohm_m2": 10.4, "resistivity_times_mean_free_path_along_worst_axis_1e-16_ohm_m2": 13.1}, "ground_state": {"method": "r²SCAN", "program": "dft", "energy_above_hull_meV_per_atom": 60, "magnetic_order": "none"}, "notes_on_the_results": {"notes": ["The plasma frequency is 4.61 eV along b, 4.32 along a and 4.13 along c, with a root mean square of 4.36. On their own k-mesh, these sums have 0.82 states per eV and atom at the Fermi level.", "The resistivity times λ is 10.4 × 10⁻¹⁶ Ω m² along b, 10.8 along a and 13.1 along c, with a harmonic mean of 11.3.", "The remaining notes are on the crystal's structure and ground state.", "Another structure of this formula, one from Alexandria in space group I4/mmm, lies 46 meV per atom below the crystal."]}, "run_times": {"this_property": ["r²SCAN single point with band energies (9 atoms, 324 k-points, bands at 90 k-points): 41 s on 4 vCPUs (Intel Xeon).", "r²SCAN single point with band energies, 7 runs (9 atoms, 324 k-points): from 9 s to 19 s (both of those: bands at 320 k-points) on 16 vCPUs, summing to 93 s.", "BoltzTraP2, band interpolation and Boltzmann transport, 4 runs (9 atoms, 7 bands): from 6 s (90 irreducible k-points) to 19 s (1,632 irreducible k-points) on 4 vCPUs (AMD EPYC), summing to 40 s.", "Together these used 30 vCPU-minutes."]}}